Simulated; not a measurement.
{"formula": "La3Ru4Ga4", "space_group": "I-43m", "property": "relaxed structure and formation energy", "method": {"name": "r²SCAN", "program": "dft", "known_error": "On alloys and other crystals with few anions or none in our tests, it missed measured formation enthalpies by 0.05 eV per atom and volumes by 1.5% on average. Its competing phases and elements may have used any of our builds. Put on one zero, their energies agreed within 0.13 meV per atom in nine of ten, but about one magnetic run in fifty ended in another state."}, "notes": ["A learned potential took the relaxation's first steps, and DFT finished it. No distortion of lower symmetry was looked for, except any that an order of spins or orbitals brings, so the crystal may be unstable against one.", "The hull is built from a list of measured and predicted phases of these elements, in the same method. Most of those were relaxed by a learned potential and then loosely by DFT, which in a few left the potential's cell as it was.", "In our tests the cohesive energies of 22 transition metals missed by 0.4 eV per atom on average, and a compound carries its elements' errors in proportion.", "The states at the Fermi level are averaged over about 0.1 eV.", "The formation energy is relative to double hcp La, hcp Ru and α-Ga.", "Our list of phases has no other structure of this formula, so none was compared."], "values": {"formation_energy_eV_per_atom": -0.533, "energy_above_hull_meV_per_atom": 29, "cohesive_energy_eV_per_atom": 4.93, "band_gap_eV": 0.0, "states_at_fermi_level_per_eV_per_atom": 0.7, "unenhanced_sommerfeld_coefficient_mJ_per_K2_per_mol_of_atoms": 1.66, "density_g_per_cm3": 8.01, "volume_Å3_per_atom": 20.74, "magnetic_order": "none", "dimensions_of_bonding": 3, "is_polar": false, "nearest_neighbours_Å": {"Ru–Ga": 2.44, "La–Ga": 3.16}, "neighbours": {"La": "8 Ga (4 at 3.16 and 4 at 3.66 Å), 4 Ru at 3.19 Å and 4 La at 3.85 Å", "Ru": "4 Ga (1 at 2.44 and 3 at 2.55 Å), 3 Ru at 2.71 Å and 3 La at 3.19 Å", "Ga": "4 Ru (1 at 2.44 and 3 at 2.55 Å) and 6 La (3 at 3.16 and 3 at 3.66 Å)"}, "lowest_mixture_of_other_formulas": [{"formula": "LaRuGa", "space_group": "P4/nmm", "share_of_atoms": 0.545, "formation_energy_eV_per_atom": -0.601, "structure_is_by_analogy": true}, {"formula": "LaRuGa2", "space_group": "Pnma", "share_of_atoms": 0.364, "formation_energy_eV_per_atom": -0.643, "structure_is_from": "OQMD"}, {"formula": "Ru", "share_of_atoms": 0.091}], "energy_above_that_mixture_meV_per_atom": 29}, "structure": {"cell": {"a": 7.699}, "sites": [["La", "6b", 0, 0.5, 0.5], ["Ru", "8c", 0.1245, 0.1245, 0.1245], ["Ga", "8c", 0.3078, 0.3078, 0.3078]], "relaxed_in": "r²SCAN", "before_relaxation": {"source": "a calculated one from the Alexandria database", "space_group": "I-43m", "cell": {"a": 7.748}, "sites": [["La", "6b", 0, 0.5, 0.5], ["Ru", "8c", 0.1244, 0.1244, 0.1244], ["Ga", "8c", 0.3072, 0.3072, 0.3072]]}}, "notes_on_the_results": {"notes": ["The relaxed crystal is itself among the listed phases, one from Alexandria.", "No lower state came from starting with parallel or opposed spins."]}, "run_times": {"relaxation_and_ground_state": ["The learned potential PET-MAD, first guess at the structure, which DFT may not use (11 atoms): 12 s on 4 vCPUs (Intel Xeon).", "r²SCAN single point, 6 runs (11 atoms): from 9 s (6×6×6 k-mesh, light settings) to 22 s (6×6×6 k-mesh, spin-polarised, light settings) on 4 vCPUs (AMD EPYC), summing to 1.8 min.", "r²SCAN single point, 5 runs (spin-polarised, light settings): from 11 s to 28 s (both of those: 22 atoms, 108 k-points) on 16 vCPUs (AMD EPYC), summing to 91 s.", "r²SCAN relaxation (11 atoms, 6×6×6 k-mesh, 5 steps): 24 s on 4 vCPUs (AMD EPYC).", "r²SCAN single point with band energies (11 atoms, 6×6×6 k-mesh, bands at 50 k-points): 24 s on 4 vCPUs (AMD EPYC).", "Together these used 35 vCPU-minutes."]}}